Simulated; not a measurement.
{"formula": "Ca2Ru3O8", "space_group": "C2/m", "property": "surface energy and band edges", "of": {"face": "(1 1 1)", "termination": "O, with RuO2 at 0.95 Å beneath it as cut"}, "method": {"name": "r²SCAN on a slab", "program": "dft"}, "notes": ["Those differ slightly, which adds to the error of any difference between the runs, and can by itself fail a check.", "The cut isn't flat, but goes round some atoms.", "The cut breaks 7.9 Ca–O (2.31 to 2.37 Å) and 7.9 Ru–O (1.98 to 2.08 Å) bonds per nm², for the two new faces together.", "The slab is bare and stoichiometric. A learned potential (PET-OMat) chose its cut and starting positions, from which r²SCAN relaxed it, with its middle held.", "The remaining notes are on the crystal's structure and ground state.", "r²SCAN can choose the wrong magnetic order, or give one to a crystal that really has none."], "caution": "Some of these results are doubtful; see the notes after them.", "structure": {"cell": {"a": 11.111, "b": 6.291, "c": 5.068, "beta": 110.21}, "sites": [["Ca", "4i", 0.2776, 0, 0.8402], ["Ru", "2a", 0, 0, 0], ["Ru", "4h", 0, 0.258, 0.5], ["O", "4i", 0.0982, 0, 0.4168], ["O", "4i", 0.4014, 0, 0.5588], ["O", "8j", 0.1086, 0.2183, 0.9]], "relaxed_in": "r²SCAN", "starting_structure": "a calculated one from the Open Quantum Materials Database", "slab": {"atoms": 156, "thickness_A": 19.7, "surface_cell": {"a": 9.27, "b": 11.23, "gamma": 76.4}}}, "values": {"surface_energy_J_per_m2": null, "ionisation_energy_eV": null, "electron_affinity_eV": null}, "ground_state": {"method": "r²SCAN", "program": "dft", "energy_above_hull_meV_per_atom": 35, "magnetic_order": "antiferromagnetic"}, "notes_on_the_results": {"notes": ["The slab, or the cell that it's set against, may not have kept the crystal's state of spins and orbitals. So its figures are unreliable, and none is given as a value.", "The remaining notes are on the crystal's structure and ground state.", "The crystal's relaxation began in space group P1 with 13 atoms in the primitive cell, and ended within 0.03 Å of the higher symmetry of space group C2/m.", "Without a U, the gap in r²SCAN of a compound with moments on an open d shell can be several times too narrow.", "The ground state leaves out spin–orbit coupling, which is strong on Ru, and can change or remove the moments, and with them the order and any gap."], "on_the_method": {"known_error": "None applies, since it gives no value."}}, "run_times": {"this_property": ["The learned potential PET-OMat, first guess at the structure, which DFT may not use (26 atoms): 21 s on 4 vCPUs (AMD EPYC).", "The learned potential PET-OMat, screening and relaxations of candidate slabs, 6 runs: from 9 s (at most 96 atoms) to 12 min (at most 200 atoms, 9 faces) on 16 vCPUs (AMD EPYC), summing to 23 min.", "r²SCAN relaxation in a fixed cell, 7 runs (spin-polarised, cell with vacuum): from 64 s (52 atoms, 10 k-points, 9 steps) to 15 min (156 atoms, 6 k-points, 14 steps) on 16 vCPUs (AMD EPYC), summing to 27 min.", "r²SCAN single point, 11 runs (spin-polarised): from 21 s (26 atoms, 120 k-points) to 6.8 min (156 atoms, 12 k-points, cell with vacuum) on 16 vCPUs (AMD EPYC), summing to 17 min.", "r²SCAN single point with band energies, 5 runs (spin-polarised): from 11 s (26 atoms, 24 k-points, bands at 1 k-point) to 10 min (156 atoms, 12 k-points, bands at 14 k-points, cell with vacuum) on 16 vCPUs (AMD EPYC), summing to 18 min.", "HSE06 single point with band energies (26 atoms, 24 k-points, bands at 5 k-points, spin-polarised): 79 s on 16 vCPUs (AMD EPYC).", "HSE06 single point, unfinished (52 atoms, 8 k-points, spin-polarised, cell with vacuum): 7.5 h on 16 vCPUs (AMD EPYC).", "HSE06 single point (26 atoms, 12 k-points, spin-polarised, cell with vacuum): 14 min on 16 vCPUs (AMD EPYC).", "r²SCAN single point (104 atoms, 4 k-points, spin-polarised, cell with vacuum): 5.7 min on 16 vCPUs (AMD EPYC).", "HSE06 single point, out of memory (104 atoms, 4 k-points, spin-polarised, cell with vacuum): 54 s on 16 vCPUs (AMD EPYC).", "Together these used 149 vCPU-hours.", "These runs were for 3 cuts of its faces together."]}}